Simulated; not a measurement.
{"property": "binding of a point defect to a dislocation", "host": "ZnS", "host_structure": "zinc-blende", "dislocation": "perfect screw dislocation", "burgers_vector": "1/2⟨110⟩, 3.81 Å long", "line": "⟨110⟩", "form": "shuffle set, in the middle of a six-membered ring (rings as seen along the line)", "defect": "Zn vacancy", "series": ["Substitutes for Zn, and its vacancy, at the perfect screw dislocation (shuffle set) in ZnS, by defect", "Zn vacancy at the dislocations of ZnS, by dislocation"], "definition": "The defect's energy in the perfect crystal less that at its best place found at the core, each over the same cell without it, so that a positive value means attraction. The defect is defined by the atoms added and removed, and may take any shape. The main value has the Fermi level at the middle of each method's own gap, and on each side the charge that HSE06 makes stable there, among those found. The cores' own bands keep their filling.", "cell": "A periodic cell of 576 atoms, 15.2 Å long along the line, has two straight dislocations of opposite sign. Each lies 19 Å from the nearest other, and the cell was strained to cancel its mean stress, except along the line. They were begun undissociated, and the cell is too small for widely split partials. One dislocation takes the defect.", "method": "Plane-wave PAW DFT in our DFT code, at 0 K, with no vibrations or spin–orbit coupling. Every run has a cutoff of 330 eV (the middle of its fade, and below the program's default for many elements) and Gaussian smearing of 0.01 eV. r²SCAN relaxed the structures, at its own lattice. The values in HSE06 and a dielectric-dependent r²SCAN hybrid (18.4% exact exchange, which is 1/ε∞ in r²SCAN) are single points on those. Each supercell's energy follows our DFT code's search for lower electronic states, magnetic ones included. The reference is a perfect supercell of 576 atoms with the same length along the line. Forces are under 0.02 eV/Å, at the k-point (¼, ¼, ¼). Charged cells have Kumagai and Oba's correction, with r²SCAN's static permittivity (a mean of 8.5), and the two cells are aligned by the potential at the atoms farthest from the cores. A charge counts only where our own test finds its carriers bound to the defect, and not spread through the cell or along a core. A carrier that only a hybrid's own relaxation would trap is missed.", "search": "At the core the learned potential PET-MAD made 58 relaxations, from unlike sites and from random leaps. At each charge of the main search another learned potential relaxed 38 starts. In 92 more in all, a neighbour had filled the vacancy. DFT relaxed 37 structures: the lowest of those and some sites picked for their strain or bonding, and at other charges its own lowest and some with a bond opened. The perfect crystal was searched likewise, with 13 in DFT. At the charge 0 in the perfect crystal, r²SCAN's lowest state is a triplet, but the energy in HSE06 is that of another structure (4 S at 1.79–2.30 Å from the defect's middle), which in r²SCAN has no net spin and lies 0.09 eV higher.", "known_errors": "This kind of calculation missed its small check against measurements. In Si, r²SCAN binds neutral O 44% and neutral B 90% more strongly than measured, and neutral Au 53% more weakly, though measurements average over sites. A weaker check of sites, mostly against images of nitride alloys, passed with 9 of 10: in eight cases in GaN, AlN and diamond (four from one experiment) r²SCAN puts the solute on the observed side of the core, as its size alone would, and in GaN it picks the dislocation that gathers more Al, but not the one that gathers more Mg. Binding energies in other hosts, and the charge levels, are unchecked. In 15 repeats, a cell with 1.8 times the atoms changed r²SCAN's binding by 0.025 eV (3%) on average, and by up to 0.08 eV (20%) for a charged dopant in GaAs. In 5, a longer line changed it by 0.016 eV (1%) on average. In 29 random cases, two searches from different seeds, one twice as wide and neither with exchanges of atoms, gave main values within 0.05 eV in 25. For a vacancy and an interstitial in SiC they differed by 0.6 and 0.7 eV (19 and 66%). In 6 cases the energy at some charge differed by over 0.1 eV, so the other charges and the levels are less sure. On 67 bindings in 14 semiconductors, r²SCAN in VASP differed by 0.024 eV (2%) on average, and at most by 0.18 eV (43%), for Cu in InP. That leaves out five in which VASP ended in another spin state, and those in which it gave no value. In 58 tests of r²SCAN, PBEsol and RPBE on small cells, these settings gave forces within 0.5% of those at 600 eV with the default cores.", "charge": {"at_the_core": -2, "in_the_perfect_crystal": -2}, "binding_energy_eV": {"r²SCAN": 0.8, "HSE06": 0.76, "dielectric-dependent r²SCAN hybrid": 0.83}, "agreement": "All find attraction. They span 0.07 eV, or 9% of their mean size.", "by_charge": {"+2": {"r²SCAN at the core": "1 S at 1.93 Å from the defect's middle, 0.0 μB", "r²SCAN in the perfect crystal": "1 S at 2.11 Å from the defect's middle, 0.0 μB", "binding_eV": {"r²SCAN": 2.24, "HSE06": 2.06}}, "+1": {"r²SCAN at the core": "1 S at 1.12 Å from the defect's middle, 1.0 μB, and metastable, as freeing carriers to a band gains 0.07 eV", "r²SCAN in the perfect crystal": "4 S at 2.28–2.30 Å from the defect's middle, 3.0 μB"}, "0": {"r²SCAN at the core": "1 S at 1.14 Å from the defect's middle, 0.0 μB", "r²SCAN in the perfect crystal": "4 S at 2.29–2.30 Å from the defect's middle, 2.0 μB", "binding_eV": {"r²SCAN": 2.19, "HSE06": 2.15}}, "−1": {"r²SCAN at the core": "3 S + 1 Zn at 2.28–2.62 Å from the defect's middle, 1.0 μB", "r²SCAN in the perfect crystal": "4 S at 2.26–2.29 Å from the defect's middle, 1.0 μB", "binding_eV": {"r²SCAN": 1.15}}, "−2": {"r²SCAN at the core": "3 S at 2.02–2.54 Å from the defect's middle, 0.0 μB", "r²SCAN in the perfect crystal": "4 S at 2.25 Å from the defect's middle, 0.0 μB", "binding_eV": {"r²SCAN": 0.8, "HSE06": 0.76}}}, "charge_levels": {"about": "Transitions between the charges that count, in eV above the perfect crystal's valence edge, so with no shallow, hydrogen-like ones. HSE06 has only the charges that r²SCAN makes stable, or nearly so, in or near its gap, at the core or in the crystal. The core's are given only within the window in which the clean core stays neutral, as judged by the clean array's bands and by opening a bond to trap two carriers. Here it's narrowed by a deeper trap, which separate runs found by relaxing a guest's charged form without the guest.", "r²SCAN": {"crystal's_gap": 2.71, "in_the_perfect_crystal": {"+2/0": 0.05, "0/−1": 0.23, "−1/−2": 0.63}, "window": [0.12, 2.52], "at_the_core": {"0/−2": 1.12}, "binding_eV_with_the_Fermi_level_at_the_window's_ends": [2.19, 0.8]}, "HSE06": {"crystal's_gap": 3.38, "in_the_perfect_crystal": {"+2/0": 0.6, "0/−2": 0.95}, "window": [0.43, 3.19], "at_the_core": {"+2/0": 0.56, "0/−2": 1.64}, "binding_eV_with_the_Fermi_level_at_the_window's_ends": [2.06, 0.76]}}, "by_place": {"about": "r²SCAN's binding at each unlike place that it relaxed, with the charge −2 there and in the perfect crystal. A vacancy that hopped has no volume here.", "columns": ["x from the core's middle (Å)", "y", "the clean site's volume (% over the crystal's)", "nearest atoms", "binding (eV)"], "rows": [[-2.0, -0.8, 0.5, "3 S at 2.02–2.54 Å from the defect's middle", 0.8], [1.4, -0.9, null, "4 S at 2.33–2.65 Å from the defect's middle", 0.77], [1.4, -0.9, 0.8, "4 S at 2.33–2.65 Å from the defect's middle", 0.77], [0.1, 2.2, 0.8, "3 S at 2.03–2.51 Å from the defect's middle", 0.76], [0.2, 1.8, 0.8, "2 S + 1 Zn at 1.53–2.42 Å from the defect's middle", 0.7], [-3.2, 2.3, -2.5, "4 S at 2.22–2.38 Å from the defect's middle", 0.35], [10.3, -7.1, 0.0, "4 S at 2.22–2.27 Å from the defect's middle", 0.03, "between the dislocations"]]}, "structures_in_r²SCAN": {"about": "Of the main states. Atoms are given in Å from the middle of the defect, with z along the line, and at the core y normal to {111}. The crystal's nearest neighbours are 2.33 Å apart.", "clean_core": {"period_ang": 3.81, "in_7.62_ang_of_line": {"rings_of_3_4_5_or_7_atoms": {}, "atoms_without_their_four_usual_neighbours": {}}, "shortest_and_longest_bonds_ang": {"Zn–S": [2.28, 2.53]}, "least_and_greatest_bond_angle_deg": [91, 132]}, "at_the_core": {"ang_from_the_core's_middle": 2.1, "clean_site's_Voronoi_volume_percent_over_the_crystal's": 0.5, "clean_site's_neighbours": {"S": 4}, "electron's_potential_energy_at_the_clean_site_over_the_far_atoms'_eV": -0.11, "nearest_atoms": "3 S at 2.02–2.54 Å from the defect's middle", "ang_off_its_site": 0.02, "host_atoms_that_moved_over_0.3_bonds": 1, "moment_added_to_the_cell_muB": 0.0, "charge_correction_eV": 0.36, "atoms": ["S 1.07 -0.79 -1.53", "S -2.13 -0.78 -0.14", "S -0.18 2.28 -1.11", "S 1.41 -0.94 2.25", "Zn -0.32 0.10 3.07", "Zn 3.10 -0.16 -0.63", "Zn -1.24 3.01 0.78", "Zn 0.07 -0.08 -3.54", "Zn 1.19 -3.05 -1.46", "S -0.17 2.36 2.79", "Zn -2.12 -3.04 0.12", "Zn -3.39 -0.07 1.57", "Zn -3.26 -0.06 -2.01", "S 3.17 2.14 0.19", "Zn 1.95 2.98 -1.58", "Zn 1.24 -3.20 2.41", "Zn 2.06 2.93 2.19"]}, "in_the_perfect_crystal": {"nearest_atoms": "4 S at 2.25 Å from the defect's middle", "ang_off_its_site": 0.0, "host_atoms_that_moved_over_0.3_bonds": 0, "moment_added_to_the_cell_muB": 0.0, "charge_correction_eV": 0.37, "atoms": ["S 1.06 -0.75 -1.83", "S 1.06 -0.75 1.83", "S -2.12 -0.75 0.00", "S 0.00 2.25 0.00", "Zn 2.10 3.07 0.00", "Zn -2.19 -3.00 0.00", "Zn 1.10 -3.00 1.90", "Zn 3.20 -0.03 -1.90", "Zn -1.05 3.07 -1.82", "Zn -3.24 -0.03 -1.82", "Zn 3.20 -0.03 1.90", "Zn 1.10 -3.00 -1.90", "Zn -3.24 -0.03 1.82", "Zn -1.05 3.07 1.82", "Zn 0.05 -0.03 3.72", "Zn 0.05 -0.04 -3.72"]}}, "run_times": ["r²SCAN relaxation of the host alone in the dipole's cell, with a search for lower electronic states, in our DFT code (576 atoms): 40 s on one H100.", "a search of a defect's sites and shapes, with the learned potential PET-MAD, 2 runs (576 atoms): 282 to 333 s each on 16 vCPUs (AMD EPYC 9755).", "r²SCAN relaxation of the defect in the dipole's cell, with a search for lower electronic states, in our DFT code, 37 runs (575 atoms): 39 to 334 s each on one H100.", "relaxations with a learned potential, and not DFT, 18 runs (575 atoms): 4 to 12 s each on one shared H100.", "HSE06 single point of the defect in the dipole's cell, with a search for lower electronic states, in our DFT code, 3 runs (575 atoms): 91 to 98 s each on one H100.", "HSE06 single point of the host alone in the dipole's cell, with a search for lower electronic states, in our DFT code (576 atoms): 89 s on one H100.", "r²SCAN relaxation of carriers that the clean core traps, in the dipole's cell, with a search for lower electronic states, in our DFT code, 2 runs (576 atoms): 45 to 57 s each on one H100.", "dielectric-dependent r²SCAN hybrid single point of the defect in the dipole's cell, with a search for lower electronic states, in our DFT code (575 atoms): 138 s on one H100.", "dielectric-dependent r²SCAN hybrid single point of the host alone in the dipole's cell, with a search for lower electronic states, in our DFT code (576 atoms): 123 s on one H100.", "r²SCAN relaxation of the host alone in the perfect supercell, with a search for lower electronic states, in our DFT code (576 atoms): 36 s on one H100.", "r²SCAN relaxation of the defect in the perfect supercell, with a search for lower electronic states, in our DFT code, 13 runs (575 atoms): 37 to 611 s each on one H100.", "HSE06 single point of the defect in the perfect supercell, with a search for lower electronic states, in our DFT code, 6 runs (575 atoms): 90 to 259 s each on one H100.", "HSE06 single point of the host alone in the perfect supercell, with a search for lower electronic states, in our DFT code (576 atoms): 92 s on one H100.", "dielectric-dependent r²SCAN hybrid single point of the defect in the perfect supercell, with a search for lower electronic states, in our DFT code (575 atoms): 126 s on one H100.", "dielectric-dependent r²SCAN hybrid single point of the host alone in the perfect supercell, with a search for lower electronic states, in our DFT code (576 atoms): 130 s on one H100."]}